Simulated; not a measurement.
{"formula": "Sc6MoO12", "space_group": "R-3", "property": "relaxed structure and formation energy", "method": {"name": "r²SCAN", "program": "dft", "known_error": "On oxides and halides in our tests, it missed measured formation enthalpies by 0.07 eV per atom and volumes by 1% on average. Its competing phases and elements may have used one too. Put on one zero, their energies agreed within 0.13 meV per atom in nine of ten, but about one magnetic run in fifty ended in another state."}, "notes": ["A learned potential took the relaxation's first steps, and DFT finished it. No distortion of lower symmetry was looked for, except any that an order of spins or orbitals brings, so the crystal may be unstable against one.", "The hull is built from a list of measured and predicted phases of these elements, in the same method. Most of those were relaxed by a learned potential and then loosely by DFT, which in a few left the potential's cell as it was.", "In our tests the cohesive energies of 22 transition metals missed by 0.4 eV per atom on average, and a compound carries its elements' errors in proportion.", "A label such as O1 counts that element's sites, in the structure's order.", "The formation energy is relative to hcp Sc (ferromagnetic in r²SCAN, unlike the real metal; the moments lower that metal by about 40 meV per Sc atom), bcc Mo and O₂ molecules.", "Our list of phases has no other structure of this formula, so none was compared.", "The gap in r²SCAN is typically 20 to 30% too narrow, by our tests."], "structure": {"cell": {"a": 9.228, "c": 8.729}, "sites": [["Sc", "18f", 0.0336, 0.2504, 0.6391], ["Mo", "3a", 0, 0, 0], ["O", "18f", 0.0251, 0.185, 0.8798], ["O", "18f", 0.0245, 0.217, 0.3946]], "relaxed_in": "r²SCAN", "before_relaxation": {"source": "a calculated one from the Alexandria database", "space_group": "R-3", "cell": {"a": 9.329, "c": 8.812}, "sites": [["Sc", "18f", 0.0318, 0.2488, 0.6382], ["Mo", "3a", 0, 0, 0], ["O", "18f", 0.0221, 0.1847, 0.8789], ["O", "18f", 0.0236, 0.2163, 0.3943]]}}, "values": {"formation_energy_eV_per_atom": -3.494, "energy_above_hull_meV_per_atom": 9, "cohesive_energy_eV_per_atom": 6.86, "band_gap_eV": 2.81, "gap_is_direct": false, "least_direct_gap_eV": 2.93, "density_g_per_cm3": 4.31, "volume_Å3_per_atom": 11.3, "magnetic_order": "none", "dimensions_of_bonding": 3, "is_polar": false, "nearest_neighbours_Å": {"Mo–O": 1.92, "Sc–O": 2.03}, "neighbours": {"Sc": "7 O (6 at 2.03 to 2.21 and 1 at 2.69 Å)", "Mo": "6 O at 1.92 Å [MoO₆ octahedron]", "O1": "1 Mo at 1.92 Å and 3 Sc (1 at 2.18, 1 at 2.21 and 1 at 2.69 Å)", "O2": "4 Sc at 2.03 to 2.15 Å"}, "shortest_distances_of_other_pairs_Å": {"Sc–Sc": 3.25, "Sc–Mo": 3.44}, "lowest_mixture_of_other_formulas": [{"formula": "Sc2O3", "space_group": "Ia-3", "share_of_atoms": 0.702, "formation_energy_eV_per_atom": -3.857, "structure_is_from": "the Materials Project"}, {"formula": "Sc2Mo3O12", "space_group": "Pbcn", "share_of_atoms": 0.298, "formation_energy_eV_per_atom": -2.667, "structure_is_from": "the Materials Project"}], "energy_above_that_mixture_meV_per_atom": 9}, "notes_on_the_results": {"notes": ["Through its 7 O, Sc shares edges with 8 Sc and 1 Mo, and corners with 2 Sc and 1 Mo. Through its 6 O, Mo shares edges with 6 Sc, and corners with 6 Sc.", "The relaxed crystal is itself among the listed phases, one from Alexandria.", "No moments survive from a start with parallel spins.", "The band gap is indirect, from Γ to a point near k = (0.05, 0.02, 1.02). The least direct gap lies at Γ. Here k is in the reciprocal axes of the conventional cell."]}, "run_times": {"relaxation_and_ground_state": ["The learned potential PET-MAD, first guess at the structure, which DFT may not use (19 atoms): 16 s on 4 vCPUs (AMD EPYC).", "r²SCAN single point, 2 runs (19 atoms): 9 s (160 k-points) and 24 s (54 k-points, spin-polarised) on 4 vCPUs (AMD EPYC).", "r²SCAN relaxation (19 atoms, 54 k-points, 5 steps): 13 s on 4 vCPUs (Intel Xeon 6975P-C).", "r²SCAN single point with band energies, 2 runs (19 atoms, 54 k-points): 10 s (bands at 57 k-points) and 18 s (bands at 70 k-points) on 4 vCPUs (Intel Xeon 6975P-C).", "Together these used 6.0 vCPU-minutes."]}}